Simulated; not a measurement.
{"formula": "Rb2AgHgCl6", "space_group": "P2_1/c", "property": "electric field gradients and quadrupole couplings", "method": {"name": "r²SCAN+rVV10", "program": "dft", "known_error": "These runs use the DFT code's usual PAW data, as the ground state did."}, "notes": ["The gradients are for atoms at rest. Vzz is the tensor's principal value of largest size. A coupling is the size of eQVzz/h, for the isotope's tabulated quadrupole moment Q (Stone, IAEA, INDC(NDS)-0833, 2021). A site's number counts its element's sites in the structure's order.", "Spin–orbit coupling is left out, which can move the gradients at and beside Hg. In our tests it moved some heavy elements' by next to nothing, and Bi's in Bi₂Se₃ by over half.", "We haven't compared a gradient at Hg with measurement, so the known error doesn't cover it.", "The gradients are those of the magnetic state, whose order, uneven filling of the orbitals or slight distortion can give a site a gradient or an asymmetry that the structure's symmetry forbids. Where it makes a site's atoms differ, the largest is given. An NQR line leaves out the hyperfine field of that order, which would split it.", "The remaining notes are on the crystal's structure and ground state.", "Without a U, the gap in r²SCAN+rVV10 of a compound with moments on an open d shell can be several times too narrow.", "r²SCAN+rVV10 can choose the wrong magnetic order, or give one to a crystal that really has none."], "caution": "The crystal's structure or ground state is in some doubt; see the notes after the results.", "structure": {"cell": {"a": 7.536, "b": 7.173, "c": 12.688, "beta": 125.2}, "sites": [["Rb", "4e", 0.2493, 0.03, 0.7491], ["Ag", "2a", 0, 0, 0], ["Hg", "2d", 0.5, 0, 0.5], ["Cl", "4e", 0.1735, 0.005, 0.2339], ["Cl", "4e", 0.2284, 0.7324, 0.0282], ["Cl", "4e", 0.3353, 0.2354, 0.0291]], "relaxed_in": "r²SCAN+rVV10", "starting_structure": "a calculated one from the Alexandria database"}, "values": {"sites": {"Rb": {"Vzz_1e21_V_per_m2": -1.75, "asymmetry": 0.79, "isotope": "87Rb", "quadrupole_coupling_size_MHz": 5.64, "highest_NQR_line_MHz": 3.1}, "Ag": {"Vzz_1e21_V_per_m2": -2.24, "asymmetry": 0.11}, "Hg": {"Vzz_1e21_V_per_m2": -34.6, "asymmetry": 0.07, "Vzz_axis": "towards a neighbouring Cl", "isotope": "201Hg", "quadrupole_coupling_size_MHz": 323, "highest_NQR_line_MHz": 162}, "Cl1": {"Vzz_1e21_V_per_m2": 17.1, "asymmetry": 0.12, "isotope": "35Cl", "quadrupole_coupling_size_MHz": 33.8, "highest_NQR_line_MHz": 17.0}, "Cl2": {"Vzz_1e21_V_per_m2": 17.0, "asymmetry": 0.07, "isotope": "35Cl", "quadrupole_coupling_size_MHz": 33.6, "highest_NQR_line_MHz": 16.8}, "Cl3": {"Vzz_1e21_V_per_m2": 20.0, "asymmetry": 0.03, "isotope": "35Cl", "quadrupole_coupling_size_MHz": 39.5, "highest_NQR_line_MHz": 19.7}}}, "ground_state": {"method": "r²SCAN+rVV10", "program": "dft", "energy_above_hull_meV_per_atom": 28, "magnetic_order": "antiferromagnetic"}, "notes_on_the_results": {"notes": ["Among the atoms of Hg, Vzz lies along 2 different directions.", "The remaining notes are on the crystal's structure and ground state.", "The ground state's band edges weren't searched for again with spin–orbit coupling, so its gap with that may be too wide."]}, "run_times": {"this_property": ["r²SCAN+rVV10 single point with electric field gradients (40 atoms, 80 k-points, spin-polarised): 70 s on 16 vCPUs (Intel Xeon)."]}}